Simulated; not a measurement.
{"fragment": "I", "formula": "I", "face": "θ-CuAl₂(101)", "about": "Part of a network of reactions for the thermal atomic layer deposition of CuAl2 on itself. The slab was cut from the crystal at rev-vdW-DF2's lattice (a = 6.044, c = 4.870 Å), and is 6.3 Å thick, with its lowest 42% of atoms held and Al and Cu outermost. In rev-vdW-DF2 its surface energy is 20% above that of the lowest face that was tried, (001), at chemical potentials midway between those of the film's equilibria with its two neighbouring solids. In rev-vdW-DF2's tests of this slab with Cl, CO and an adatom, a finer k-mesh than the energies' moved an energy of adsorption by up to 0.03 eV (2.5%), a wider cell (where the site was the same) by 0.01 eV (1.1%), and more held layers by 0.11 eV (10.4%), where the percentages are of those energies' mean size. By rev-vdW-DF2's static energies this ending would take up more Al even at the film's Al-poor limit, so a lone fragment here binds to a face that would probably be partly covered. The film is taken to be this form of the crystal, though it may grow in another, or be amorphous.", "method": "Plane-wave PAW DFT. rev-vdW-DF2 made the structures and vibrations, from starts that learned potentials proposed, and r²SCAN+rVV10, optB88-vdW and RPBE are single points on those structures. optB88-vdW is close kin to rev-vdW-DF2, so their agreement shows little, and RPBE has no dispersion, so it binds large fragments too weakly. A star marks what is adsorbed. Each fragment is alone in its cell on a clean face, where a film that grows is crowded and rough. Energies are electronic, with no zero-point energy unless they say so. The slab is Al48Cu24, with its lowest 30 atoms held, in a cell of 1.41 nm² by 22.5 Å, with a dipole correction. Its k-mesh is 2×2 shifted for structures and 3×3 shifted for energies, which are extrapolated from a Gaussian smearing of 0.2 eV. Each energy had a search for lower electronic states. rev-vdW-DF2's also tested for a magnet, and the other methods have spin only where it found one. Free molecules and solids were relaxed in rev-vdW-DF2 too, in cells and meshes of their own, and each method has one cutoff for them and the slab. Atoms count as bonded within 1.22 times the sum of their covalent radii plus 0.1 Å, and hollows of different stacking aren't told apart. Wavenumbers are with the slab held still, so by the reduced mass the stretch of a bond to one of its atoms is too low, by up to about half where that atom is much the lighter.", "search": "The learned potential PET-MAD relaxed 32 starts, which were made by docking it at random sites. Another learned potential relaxed 48 more starts. DFT relaxed 2 of the proposed structures.", "known_errors": ["Against 9 binding energies of H, O and small molecules on Ru, Rh and Ir, derived from measurements, the mean absolute error was 0.33 eV (29% of the mean size) in rev-vdW-DF2, 0.49 (43%) in r²SCAN+rVV10, 0.33 (29%) in optB88-vdW and 0.29 (25%) in RPBE. In rev-vdW-DF2, all of them were too strong. RPBE's error is mostly that of NH₃ and two alkanes, which it binds too weakly or not at all. In rev-vdW-DF2, 7 differences between them of over 0.2 eV (0.61 on average) were 25% off, and 100% had the right sign. So rev-vdW-DF2 missed our pass mark (0.2 eV and 25%, with differences under 50% off and 85% right in sign). Trends between faces are barely tested. No measured case had a halogen, a precursor or a large ligand, or was on Mo or a compound.", "A random 75 early fragments were searched again, about three times as hard and from another seed. In rev-vdW-DF2 that found a state over 0.1 eV lower (3% of a mean formation energy) in 6 of them, by at most 0.8 eV. The larger ones among them had had about 50 to 65 starts on PET-MAD, where later ones have 112."], "adsorption_energy_eV": {"reaction": "I(g) → I*", "unpaired_electrons_in_the_gas": 1, "rev-vdW-DF2": -2.86, "r²SCAN+rVV10": -3.02, "optB88-vdW": -2.86, "RPBE": -2.4, "range": "0.62 eV, 22% of their mean size (0.16 eV without RPBE)", "signs": "agree"}, "formation_energy_eV": {"reaction": "HI(g) → I* + 0.5 H2(g)", "rev-vdW-DF2": -1.73, "r²SCAN+rVV10": -1.92, "optB88-vdW": -1.78, "RPBE": -1.37, "range": "0.55 eV, 32% of their mean size (0.19 eV without RPBE)", "signs": "agree"}, "desorption": {"about": "Whole, by detailed balance with an ideal gas, assuming that every collision sticks with no barrier, on 15 sites a nm². It may react sooner. The adsorbate's atoms vibrate harmonically on a rigid slab, with imaginary modes and those under 50 cm⁻¹ raised to that, which understates the entropy of what is loosely bound.", "°C": [200, 300, 400], "rev-vdW-DF2_zero_point_change_on_adsorbing_eV": 0.01, "free_energy_of_adsorption_at_10_Pa_eV": {"rev-vdW-DF2": [-1.87, -1.67, -1.46], "r²SCAN+rVV10": [-2.03, -1.82, -1.62], "optB88-vdW": [-1.87, -1.66, -1.46], "RPBE": [-1.41, -1.21, -1.01]}, "log10_rate_constant_per_s": {"rev-vdW-DF2": [-16.1, -10.9, -7.2], "r²SCAN+rVV10": [-17.7, -12.2, -8.4], "optB88-vdW": [-16.0, -10.8, -7.2], "RPBE": [-11.2, -6.8, -3.7], "range": [6.5, 5.4, 4.7], "range_without_RPBE": [1.7, 1.4, 1.2]}}, "in_rev-vdW-DF2": {"bonded": "I to 1 Al and 1 Cu", "bonds_to_the_slab_Å": {"I1–Al(s)": [2.63], "I1–Cu(s)": [2.74]}, "bader_charge_e": -0.58, "work_function_eV": {"clean": 4.6, "with_it": 4.63}, "d_band_centre_of_the_bonded_atoms_when_clean_eV": -3.3, "largest_move_of_a_slab_atom_Å": 0.18, "wavenumbers_cm-1": "23 57 117", "poses_and_their_eV_above_it_on_the_structures_mesh": [["I to 1 Al and 1 Cu", 0.0], ["I to 1 Al and 1 Cu", 0.28]], "structure_Å": "I1 0.00 0.00 2.14; Cu(s) 0.61 -1.17 -0.26; Al(s) -0.83 1.12 -0.10"}, "run_times": ["a search for a fragment's poses with the learned potential PET-MAD (73 atoms): 28 s on 16 vCPUs (AMD EPYC).", "relaxations with a learned potential, and not DFT (73 atoms): 1 s on one shared H100.", "rev-vdW-DF2 relaxation of a slab, 3 runs (72 to 73 atoms): 45 to 72 s each on 16 vCPUs (AMD EPYC, Intel Xeon).", "rev-vdW-DF2 single point on a slab, with a search for lower electronic states, 3 runs (72 to 73 atoms): 18 to 276 s each on 16 vCPUs (AMD EPYC, Intel Xeon).", "r²SCAN+rVV10 single point on a slab, with a search for lower electronic states, 2 runs (72 to 73 atoms): 152 to 302 s each on 16 vCPUs (Intel Xeon).", "optB88-vdW single point on a slab, with a search for lower electronic states, 2 runs (72 to 73 atoms): 28 to 102 s each on 16 vCPUs (AMD EPYC, Intel Xeon).", "RPBE single point on a slab, with a search for lower electronic states, 2 runs (72 to 73 atoms): 21 to 50 s each on 16 vCPUs (AMD EPYC).", "rev-vdW-DF2 force constants of an adsorbate by finite differences in the DFT code (73 atoms): 177 s on 16 vCPUs (Intel Xeon)."]}